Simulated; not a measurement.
{"formula": "Na6Mo10O33", "space_group": "P-1", "property": "orbital make-up of the electronic states", "method": {"name": "r²SCAN, with Löwdin's projections of the states", "program": "our DFT code", "known_error": "In our tests on 61 crystals, our DFT code and VASP agreed within 0.05 eV on a centre and 1 point on a share nine times in ten, but another choice of orbitals often changes a share by 10 to 60% of itself, and typically moves a centre by 0.1 eV, or by 0.3 for an early metal's d and 0.7 for a metal's p."}, "notes": ["Our DFT code projects the states on free atoms' orbitals, made orthogonal by Löwdin's method, and our own script averages over energy, so counts and shares are approximate.", "A shell's centre is the mean energy of the middle 80% of its filled states, over all its element's atoms, and its marks are the means around their 10% and 90% points. Its count includes its share of the bonds, so a formally empty shell has one too.", "What a shell has below the lowest energy that is counted, as in the 2s bands of N, O and F, is left out, so its count can be short.", "Energies are from the valence-band top, and states are counted down to −12 eV. A shell may have gaps between its marks, so its centre is a mean and needn't be a level. Weight in a distant band can pull a mark far out, and the centre too.", "The shares of the highest filled and the lowest empty state are means over any states that are degenerate with them. Those within 0.3 eV can differ, since a flatter band nearby can outweigh that state.", "The rest of the states lies in shells that aren't named, such as most elements' outer s, or in no orbital, as between the atoms. Most metals' empty p shells aren't projected on, so their neighbours' counts and shares take in part of that weight.", "The remaining notes are on the crystal's structure and ground state.", "In a wide-gap oxide of Ti, V, Nb, Ta, Mo or W, the gap in r²SCAN is typically 0 to 15% below the measured edge of absorption, by our tests."], "caution": "The crystal's structure or ground state is in some doubt; see the notes after the results.", "values": {"filled_shells": {"Mo 4d": {"electrons_per_atom": 3.4, "centre_eV": -3.65, "lower_mark_eV": -5.1, "upper_mark_eV": -2.1}, "O 2p": {"electrons_per_atom": 4.7, "centre_eV": -1.98, "lower_mark_eV": -4.5, "upper_mark_eV": -0.3}}, "shares_within_0.3_eV_of_the_valence_band_top_percent": {"O 2p": 98, "Mo 4d": 1, "the rest": 2}, "shares_within_0.3_eV_of_the_conduction_band_bottom_percent": {"Mo 4d": 63, "O 2p": 31, "the rest": 6}, "shares_of_the_highest_filled_state_percent": {"O 2p": 98, "the rest": 1}, "shares_of_the_lowest_empty_state_percent": {"Mo 4d": 66, "O 2p": 28, "the rest": 6}}, "structure": {"cell": {"a": 7.547, "b": 8.14, "c": 12.348, "alpha": 70.8, "beta": 70.85, "gamma": 80.2}, "sites": [["Na", "2i", 0.1247, 0.8699, 0.7558], ["Na", "2i", 0.3728, 0.5453, 0.2481], ["Na", "2i", 0.39, 0.1432, 0.2153], ["Mo", "2i", 0.0481, 0.2695, 0.5054], ["Mo", "2i", 0.1716, 0.4258, 0.6832], ["Mo", "2i", 0.2133, 0.1109, 0.9802], ["Mo", "2i", 0.2224, 0.5196, 0.9672], ["Mo", "2i", 0.451, 0.734, 0.4884], ["O", "1a", 0, 0, 0], ["O", "2i", 0.0185, 0.0642, 0.5997], ["O", "2i", 0.0108, 0.3466, 0.0085], ["O", "2i", 0.0347, 0.5803, 0.3746], ["O", "2i", 0.0954, 0.5736, 0.7639], ["O", "2i", 0.1855, 0.2498, 0.3677], ["O", "2i", 0.1707, 0.224, 0.7917], ["O", "2i", 0.1949, 0.6635, 0.5173], ["O", "2i", 0.1966, 0.0628, 0.1299], ["O", "2i", 0.2894, 0.4923, 0.0922], ["O", "2i", 0.2836, 0.309, 0.5342], ["O", "2i", 0.3578, 0.6744, 0.8497], ["O", "2i", 0.3509, 0.321, 0.9166], ["O", "2i", 0.3893, 0.972, 0.9269], ["O", "2i", 0.393, 0.8434, 0.5926], ["O", "2i", 0.4448, 0.887, 0.3563], ["O", "2i", 0.4321, 0.4711, 0.62]], "relaxed_in": "r²SCAN", "starting_structure": "a measured one from the Crystallography Open Database"}, "ground_state": {"method": "r²SCAN", "program": "our DFT code", "energy_above_hull_meV_per_atom": 17, "magnetic_order": "none"}, "notes_on_the_results": {"notes": ["The remaining notes are on the crystal's structure and ground state.", "The crystal's relaxation moved far from the starting structure."]}, "run_times": {"this_property": ["Our DFT code, r²SCAN single point with density of states (49 atoms, 48 k-points, 320-point k-mesh for the density of states): 4.5 min on 16 vCPUs (AMD EPYC)."]}}